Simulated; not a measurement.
{"reaction": "[BeH2]2 → 2 BeH2", "what": "Splitting the dimer of beryllium dihydride, in the gas", "about": "Each species is calculated as one uncharged molecule in vacuum, in its lowest form found, whatever its form in a real solid, liquid or vapour. Molecules are chosen to fill series, and some have never been made.", "series": ["Splitting the dimer of MH2, in the gas", "Splitting the dimer of BeZ2, in the gas"], "method": {"program": "The DFT code, in Gaussian basis sets, with all electrons and scalar relativity (X2C).", "structures": "Shapes, conformers and spins were searched with the learned potential OrbMol-v2. The lowest few of each spin were then relaxed in PBE0-D3(BJ), which also gave the harmonic vibrations. That used x2c-TZVPPall on C and H, and the energies' basis on other atoms.", "energies": "Single points on those structures, each with a search for lower electronic states, in x2c-TZVPPall (quadruple zeta from K on) with added diffuse functions, and with no counterpoise correction. Open shells are unrestricted, and so is a singlet where that lowers it. Each species has the spin that is lowest in ωB97M-V, which is the main method. ωB97M(2) is a double hybrid.", "CCSD(T)": "On restricted Hartree–Fock orbitals, in x2c-TZVPPall, plus MP2's change on going to x2c-QZVPPall with added diffuse functions. Hf to Hg instead have cc-pwCVTZ-PP and cc-pwCVQZ-PP, with core potentials. The valence is correlated, with any shells just under it, and the rest is frozen. It isn't extrapolated to a complete basis.", "thermal_terms": "An ideal gas at 1 bar, of rigid rotors with PBE0-D3(BJ)'s unscaled harmonic vibrations. The entropy of modes under about 100 cm⁻¹ is damped by Grimme's formula. Only one conformer counts, so entropies and free energies of floppy molecules are rough. All the methods share these terms, and the spin–orbit shift.", "charges_and_bond_orders": "Intrinsic charges and spin populations come from the DFT code's own form of intrinsic atomic orbitals, and bond orders are Wiberg–Mayer indices in similar orbitals.", "spin_orbit_coupling": "Only degenerate radicals' first-order lowering is counted, from their PBE0 orbitals, or for a free atom from the DFT code's built-in PBE atom."}, "check_against_measurements": "This reaction counts as unchecked, as the check had too few cases like it. On 20 measured enthalpies of splitting dimers (halides of Li, Na, K, Al, Ga, In, Sn and Fe, and Al2Me6), ωB97M-V is off by a mean of 5 kJ/mol (3.1%), and passes the marks that were set beforehand.", "check_of_the_search": "Of 139 random reactions that were searched again, with 2.5 times the effort and other random starts, 0 of 263 species and 2 of 32 saddles came out over 4 kJ/mol lower. The largest fall in a barrier was 41 kJ/mol (13%). The reaction enthalpies moved by a mean of 0.1 kJ/mol (0.04%). That leaves out 1 whose repeat hadn't ended.", "products_less_reactants": {"enthalpy_at_298_K_kJ_per_mol": {"ωB97M-V": 124.4, "PBE0-D3(BJ)": 144.9, "r²SCAN-D4": 144.5, "ωB97M(2)": 126.8, "CCSD(T)": 131.6}, "agreement": "The 5 values agree on its sign. They span 21 kJ/mol, or 17% of ωB97M-V's.", "its_parts_kJ_per_mol": {"ωB97M-V electronic energy": 135.0, "spin–orbit shift": 0.0, "PBE0-D3(BJ) zero-point energy": -16.1, "heating to 298 K": 5.5}, "PBE0-D3(BJ)_entropy_at_298_K_J_per_mol_K": 119, "ωB97M-V_Gibbs_energy_at_1_bar_kJ_per_mol": {"298 K": 89, "500 K": 64, "700 K": 39}, "D3(BJ)_dispersion's_part_of_PBE0's_value_kJ_per_mol": 3.5}, "ceilings_on_the_rate": {"method": "A rough ceiling, as no path was searched: the equilibrium constant, times the rate at which the two products would rejoin if every collision of hard spheres 5 Å across did so, and at most kT/h. A barrier to rejoining, a change of spin or the need to line up makes the real rate lower, perhaps by powers of ten. It's the forward rate alone, in the high-pressure limit, so a small molecule at a reactor's pressure can be far slower, and a surface far faster. The rates aren't checked against measurements, and an error of 10 kJ/mol changes one 8-fold at 300 °C. The methods share their entropies, whose error can be tenfold too, and isn't in the spread.", "200 °C": {"log10_of_the_rate_per_s": {"ωB97M-V": 2.5, "PBE0-D3(BJ)": 0.2, "r²SCAN-D4": 0.2, "ωB97M(2)": 2.2, "CCSD(T)": 1.7}, "spread_across_methods_in_powers_of_ten": 2.3, "in_ωB97M-V": {"set_by": "the products' parting", "ΔH_kJ_per_mol": 126, "log10_of_the_prefactor_of_exp(−ΔH/RT)_per_s": 16.3}}, "300 °C": {"log10_of_the_rate_per_s": {"ωB97M-V": 4.8, "PBE0-D3(BJ)": 3.0, "r²SCAN-D4": 3.0, "ωB97M(2)": 4.6, "CCSD(T)": 4.2}, "spread_across_methods_in_powers_of_ten": 1.9, "in_ωB97M-V": {"set_by": "the products' parting", "ΔH_kJ_per_mol": 126, "log10_of_the_prefactor_of_exp(−ΔH/RT)_per_s": 16.3}}, "400 °C": {"log10_of_the_rate_per_s": {"ωB97M-V": 6.5, "PBE0-D3(BJ)": 4.9, "r²SCAN-D4": 5.0, "ωB97M(2)": 6.3, "CCSD(T)": 6.0}, "spread_across_methods_in_powers_of_ten": 1.6, "in_ωB97M-V": {"set_by": "the products' parting", "ΔH_kJ_per_mol": 126, "log10_of_the_prefactor_of_exp(−ΔH/RT)_per_s": 16.3}}}, "species": [{"species": "[BeH2]2", "name": "beryllium dihydride dimer", "formula": "H4Be2", "spin": "singlet", "starts_relaxed": {"by the learned potential": 56, "by DFT, until clearly higher": 3}, "in_PBE0-D3(BJ)": {"bonds_to_the_centre": [{"ligand": "H", "count": 2, "distances_Å": {"Be–H": 1.335}, "bond_order": 0.58, "relaxed_force_constant_N_per_m": 241, "ligand's_intrinsic_charge_e": -0.6}, {"ligand": "H", "count": 2, "binds": "bridging", "distances_Å": {"Be–H": [1.48, 1.48]}, "sum_of_those_bonds'_orders": 0.44, "ligand's_intrinsic_charge_e": -0.7}], "angles_degrees": {"H–Be–H": [95, 133]}, "distance_between_the_centres_Å": 2.007, "bond_order_between_the_centres": 0.04, "centre's_charge_e": {"intrinsic": 1.3, "Bader": 1.66}, "dipole_moment_D": 0.0, "highest_filled_level_eV": -8.77, "orbital_gap_eV": 6.33, "zero_point_energy_kJ_per_mol": 83.9, "entropy_at_298_K_J_per_mol_K": 231, "strongest_harmonic_infrared_bands_[cm⁻¹,km/mol]": [[317, 226], [921, 218], [1454, 574], [1574, 246], [2123, 387]], "atoms_Å": "Be 0.000 0.000 0.000; H -0.589 -0.400 1.129; H -0.481 0.122 -1.395; Be 0.886 0.602 -1.697; H 1.368 0.479 -0.303; H 1.475 1.003 -2.826"}}, {"species": "BeH2", "name": "beryllium dihydride", "formula": "H2Be", "spin": "singlet", "starts_relaxed": {"by the learned potential": 8, "by DFT, until clearly higher": 3}, "in_PBE0-D3(BJ)": {"bonds_to_the_centre": [{"ligand": "H", "count": 2, "distances_Å": {"Be–H": 1.338}, "bond_order": 0.53, "relaxed_force_constant_N_per_m": 241, "ligand's_intrinsic_charge_e": -0.6}], "angles_degrees": {"H–Be–H": [180]}, "centre's_charge_e": {"intrinsic": 1.21, "Bader": 1.69}, "dipole_moment_D": 0.0, "highest_filled_level_eV": -8.81, "orbital_gap_eV": 7.95, "zero_point_energy_kJ_per_mol": 33.9, "entropy_at_298_K_J_per_mol_K": 175, "strongest_harmonic_infrared_bands_[cm⁻¹,km/mol]": [[711, 655], [2230, 245]], "atoms_Å": "Be 0.000 0.000 0.000; H 1.248 -0.128 0.466; H -1.247 0.128 -0.466"}}], "notes_on_the_results": {"remarks": ["The dimer is bridged by 2 H."]}, "run_times": ["search over shapes, conformers and spins, with the learned potential OrbMol-v2, 2 runs (3 to 6 atoms): 11 to 51 s each on 4 vCPUs (AMD EPYC).", "PBE0-D3(BJ) relaxations and vibrations, in the DFT code, 2 runs (3 to 6 atoms): 19 to 44 s each on 4 vCPUs (AMD EPYC).", "single points in four functionals, with PBE0's charges and bond orders, in the DFT code, 2 runs (3 to 6 atoms): 13 to 21 s each on 4 vCPUs (AMD EPYC).", "CCSD(T) in a triple-zeta basis, and MP2 in a quadruple-zeta one, in the DFT code, 2 runs (3 to 6 atoms): 7 to 8 s each on 4 vCPUs (AMD EPYC)."]}